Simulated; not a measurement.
{"formula": "Na3AlH6", "space_group": "Fm-3m", "property": "large polarons", "method": {"name": "r²SCAN, by Fröhlich's model and Feynman's solution of it, from the band masses, the Born charges and the vibrations at Γ", "program": "dft", "known_error": "In our tests on six simple semiconductors and halides, the electrons' coupling lay within 20% of the value that follows from measurements in five (listed by Devreese, arXiv:cond-mat/0004497) and was half of it in CuCl (whose measured phonon we took from memory), and holes, edges of d or f bands and compounds of Pb, Bi or Po weren't tested."}, "notes": ["Masses are in electron masses, at the polar phonons' energy from each band edge, and α is the Fröhlich coupling. The model leaves out short-range forces, which can trap a carrier whatever its α.", "The remaining notes are on the crystal's structure and ground state.", "The gap in r²SCAN is typically 20 to 30% too narrow, by our tests."], "caution": "Some of these results are doubtful; see the notes after them.", "structure": {"cell": {"a": 7.686}, "sites": [["Na", "4a", 0, 0, 0], ["Na", "8c", 0.25, 0.25, 0.25], ["Al", "4b", 0.5, 0.5, 0.5], ["H", "24e", 0.2742, 0, 0]], "relaxed_in": "r²SCAN", "starting_structure": "a calculated one from the Materials Cloud three-dimensional crystals database, as copied in the data set Massive Atomic Diversity"}, "values": {"electron_frohlich_coupling": null, "electron_polaron_binding_meV": null, "electron_polaron_mass_m_e": null, "hole_frohlich_coupling": null, "hole_polaron_binding_meV": null, "hole_polaron_mass_m_e": null, "mean_longitudinal_polar_phonon_meV": null}, "ground_state": {"method": "r²SCAN", "program": "dft", "energy_above_hull_meV_per_atom": 34, "magnetic_order": "none"}, "notes_on_the_results": {"notes": ["A vibration at Γ is imaginary, at 458i cm⁻¹, so the crystal would distort. That vibration's kinetic energy is 100% H.", "ε∞ is 3.01. What follows is for the undistorted crystal, and leaves out any vibration that stays imaginary with the long wave's own field. By the others, 1/ε∞ − 1/ε₀, as a mean over directions, is 0.295. The longitudinal polar modes that screen most lie between 21 and 201 meV. One mean stands for them only roughly. Of all this, only ε∞ counts as a value.", "Electrons, at Γ: the conductivity mass is 0.41, and α uses ⟨√m⟩² = 0.41. Summed over the polar modes, α is 3.07, and with a mean phonon of 63 meV the length √(ħ/2mω) is 12.1 Å. The polaron is bound by 202 meV, and its mass is 0.79. None of these numbers for the electrons counts as a value, since the crystal would distort.", "Holes, at X: the conductivity mass is 1.1, and α uses ⟨√m⟩² = 1.1. Summed over the polar modes, α is 5.10, and with a mean phonon of 63 meV the length √(ħ/2mω) is 7.3 Å. The polaron is bound by 347 meV, and its mass is 5.6. With the band's anisotropy, the coupling is taken to add to the polaron's mass as α = 5.60 would in a round band. By direction and band, the masses run from about 0.81 to 2.8 or more, so one mass stands for them only roughly. The polaron's mass is unsure, since at so strong a coupling it rises steeply with any error in α, and the carrier may trap itself. None of these numbers for the holes counts as a value, since the crystal would distort.", "The remaining notes are on the crystal's structure and ground state.", "The crystal lies 34 meV per atom above another structure of this formula, a measured one (COD 1521855) in space group P2_1/c."]}, "run_times": {"this_property": ["r²SCAN DFPT Γ-point phonons, permittivity and Born charges with their ground state (10 atoms, 5×5×5 k-mesh, further k-points of its own for the field's response): 33 s on 4 vCPUs (Intel Xeon).", "r²SCAN single point with band energies, 2 runs (10 atoms, 5×5×5 k-mesh): 9 s (bands at 49 k-points) and 9 s (bands at 56 k-points) on 4 vCPUs (Intel Xeon).", "Together these used 3.4 vCPU-minutes."]}}